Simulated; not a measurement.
{"film": "amorphous SiO₂ of ordinary density, built by bond switching", "gas": "CO", "method": "Plane-wave PAW DFT in VASP 6.6.1, at Γ, in fixed periodic cells with one neutral molecule or atom of the gas. The learned potential PET-MAD-S 1.6, with D3, proposed the sites and paths, and chose the optimiser's steps. Any structure here was then relaxed on r²SCAN+rVV10's own forces, with a cutoff of 400 eV and VASP's standard PAW datasets for most non-metals. Those settings also gave the vibrations, and leave multiple bonds such as N₂'s about 1% too long. Energies are single points at those structures, with more accurate datasets and a cutoff of 600 eV, in r²SCAN+rVV10, rev-vdW-DF2, PBE0-D3(BJ) and r²SCAN. The last lacks long-range dispersion, and any of them may prefer another site or path than the first's. Spin is assumed to be absent. Energies have no zero-point or thermal term, unless they say so.", "cells": "The film is modelled by 5 periodic cells, with no surface, which were chosen from 12 for a low energy and a wide gap. Each was built from chosen groups, with no dangling bond, by Wooten, Winer and Weaire's bond switching on our own rough springs, at a chosen 2.2 g/cm³, so its chemistry is assumed, and a deposited film has more defects. The learned potential PET-MAD-S 1.6 then relaxed each, with or without a brief anneal, and kept whichever of 50 or more local disturbances lowered it, and r²SCAN+rVV10 relaxed it to zero stress. This case tried 5 of them, with their atoms relaxed again in VASP.", "check_against_measurements": "This case has no verdict of its own. r²SCAN+rVV10's medians, with zero-point energy, were compared with measurements by marks that were set beforehand. Plain, melt-quenched amorphous SiO₂ passes, against silica glass. For He, Ne, H₂, O₂, Ar and N₂ the barriers to diffusion are off by 0.11 eV (14%) on average, and the permeabilities, at 200 to 1,000 °C, by a factor of 5. With Kr too, the permeabilities' activation energies are off by 0.16 eV (19%). Ar's barriers are too high, and O₂'s and N₂'s too low. SiO₂ of ordinary density that was built by bond switching is too open: its permeabilities are about 30 times too high, and their activation energies just miss their mark of 25%. A looser set of four barriers to diffusion, whose real films may differ from these cells, is off by 44%, and misses its mark of 35%. He's in amorphous ZrSiO₄ is within 1%, and water's is too low by under 10% in SiO₂ and by about a quarter in porous SiCOH, but H₂'s in hydrogenated carbon is six times too high. Against membranes that probably have pores or defects, with no mark, the activation energies of He and H₂ in SiC:H are six to eight times too high, and in the most methylated SiCOH, He's is about 20% too high and CO₂'s a third of the measured one. So a deposited film may pass a gas far more easily than these cells do.", "known_errors": "These are of the barrier to permeation in r²SCAN+rVV10, with percentages of the values' mean size. A case's cells scatter by 0.42 eV (37%) on average, as a standard deviation, so a median of five is itself rough. In cells of 22 films, nearly all of light elements, eight k-points or single points in a second code (our DFT code) each moved it by under 0.01 eV (under 1%) on average. Relaxing at the final settings moved it by 0.02 eV (1%), mostly through one cell that fell by a fifth. In the learned potential, eight copies of the cell with one molecule lowered it by 0.04 eV (3%) on average, and by up to 0.12 eV, in the 20 that converged. A harder search from another seed gave the same value, to 0.03 eV, in 24 of 28 cells, a lower one in two, a higher one in one, and no path in one. ", "film_alone": {"atoms_in_a_cell": {"Si": 36, "O": 72}, "density_g_per_cm3": 2.24, "median_gap_at_Γ_eV": {"r²SCAN+rVV10": 6.28, "rev-vdW-DF2": 5.5, "PBE0-D3(BJ)": 8.31, "r²SCAN": 6.41}}, "definitions": "A cell's path is the lowest that was found on which the gas can go on without end, in any one direction, through the periodic film. A window is a narrow place between two voids, and a top is a maximum of the energy along a path. The barrier to permeation is the highest top's energy minus the free gas's, and is negative where the whole path lies below that. The barrier to diffusion is that top's energy minus the cell's lowest site's, for a gas that has come to equilibrium among the sites. The gas has to stay whole, with no new covalent bond, though it may bind to a metal's ion, and H₂O, NH₃, HF and H₂ to any cation. Nothing here includes pinholes, cracks, grain boundaries, pores wider than a cell or transport after a reaction, any of which can carry far more in a real film. The potential searched the windows, dropping any hop in which the gas reacts, and it alone shows that a path joins up. DFT converged those of its tops that could be the highest, and their rivals, and then relaxed to both sides of the highest. A ring is a loop of the film's bonds at that top. The gas is followed in straight lines from the top to the minima on both sides, and may cross the smallest ring well before or after the top, which counts only if that ring is still whole. A larger ring is also named if one was found around the gas at the top. A top's lowest vibration is taken for the one along the path, and is left out. The gas's vibrations are harmonic, with the film held. One whose force constant is negative or under 0.05 eV/Å² is listed as soft, and is raised to that wherever it's used. The film's strain energy is that of its atoms as they stand, with the gas taken away, minus the relaxed film's. Two of the film's atoms count as bonded up to 0.33 Å beyond their covalent radii's sum, but not a metal to a metal, Si or Ge, nor two cations that only share an edge. A bond is listed as broken or made only if their distance also changes by more than 0.5 Å.", "cells_with_a_value": 5, "median_barrier_to_permeation_eV": {"r²SCAN+rVV10": 0.62, "rev-vdW-DF2": 0.76, "PBE0-D3(BJ)": 0.72, "r²SCAN": 0.9}, "methods_with_dispersion_agree_on_that": {"on_the_sign": true, "spread_eV": 0.14, "as_a_percent_of_r²SCAN+rVV10's": 23}, "median_barrier_to_diffusion_eV": {"r²SCAN+rVV10": 0.95, "rev-vdW-DF2": 0.99, "PBE0-D3(BJ)": 1.01, "r²SCAN": 0.97}, "r²SCAN+rVV10's_medians_with_the_gas's_zero-point_energy_eV": {"permeation": 0.68, "diffusion": 0.97}, "rough_permeability": {"about": "By transition-state theory at each cell's highest top alone: (kT/h) × (q_top/q_gas) × exp(−E/kT) × L²/(3V) ÷ RT. E is the barrier to permeation with no zero-point energy, L the path's repeat and V the cell's volume. q_top is the partition function of the gas's vibrations there, less the lowest, and q_gas the free ideal gas's in a unit volume, both from the bottoms of their wells. Every method takes r²SCAN+rVV10's vibrations. For a dilute gas, the flux through a film is this times the difference in pressure, divided by the thickness. It leaves out other paths and tops, tunnelling, the film's own motion and any change in the film on heating. It's therefore uncertain by a power of ten at best, and by many where the barrier is high, the film is cold or the cells differ.", "median_log10_of_mol_per_m_s_Pa": {"25 °C": {"r²SCAN+rVV10": -27.2, "rev-vdW-DF2": -29.5, "PBE0-D3(BJ)": -28.8, "r²SCAN": -31.8}, "200 °C": {"r²SCAN+rVV10": -22.9, "rev-vdW-DF2": -24.4, "PBE0-D3(BJ)": -24.0, "r²SCAN": -25.9}, "400 °C": {"r²SCAN+rVV10": -20.7, "rev-vdW-DF2": -21.7, "PBE0-D3(BJ)": -21.4, "r²SCAN": -22.8}, "900 °C": {"r²SCAN+rVV10": -18.4, "rev-vdW-DF2": -18.9, "PBE0-D3(BJ)": -18.8, "r²SCAN": -19.5}}, "r²SCAN+rVV10's_in_each_cell": {"25 °C": [-19.8, -32.1, -27.2, -23.3, -31.5], "200 °C": [-18.0, -26.0, -22.9, -20.4, -25.5], "400 °C": [-17.1, -22.8, -20.7, -18.9, -22.4], "900 °C": [-16.0, -19.5, -18.4, -17.3, -19.2]}}, "by_cell": {"cell 1": {"search": "The potential tried 72 windows and relaxed 23 hops among 35 sites, in 18,828 force calls. The path repeats after 12.2 Å. DFT was run at 1 of its 3 tops, and at 2 of rival paths.", "highest_top": {"energy_above_the_free_gas_eV": {"r²SCAN+rVV10": 0.23, "rev-vdW-DF2": 0.34, "PBE0-D3(BJ)": 0.28, "r²SCAN": 0.48}, "r²SCAN+rVV10": {"it_is": "a converged saddle", "zero-point_energy_above_the_free_gas's_eV": 0.04, "gas's_wavenumbers_per_cm": [80, 150, 200, 300, 2160], "gas's_bonds_Å": [1.138], "nearest_contacts_Å": "O···O 2.68, C···O 2.69, C···O 2.71, C···O 2.72, O···O 2.86, O···O 2.89", "gas's_Bader_charge": -0.02, "from_its_centre_to_the_untouched_film's_nearest_atom_Å": 2.5, "film's_largest_move_Å": "O 0.19", "film's_strain_energy_eV": 0.12, "film's_bonds_changed": "none", "gas's_atoms_from_its_centre_Å": "O -0.09 -0.13 0.46; C 0.11 0.17 -0.62", "film's_atoms_within_4_Å_of_that_centre": "O 0.47 -2.48 -0.93; O -2.46 0.97 1.05; O 0.91 2.41 1.32; O 2.60 -0.87 -0.97; O 2.60 0.35 1.43; O -1.73 1.97 -1.49; O -2.21 -2.26 -0.74; Si -2.40 2.21 -0.02; Si 2.07 -2.38 -1.21; Si 3.41 0.10 0.05; Si 2.00 1.63 2.24; Si -0.96 -3.07 -1.39; O -1.53 3.35 0.75; O -2.09 -2.57 1.79; Si -2.63 0.96 2.67; O -1.27 1.35 3.45; O 3.54 1.57 -0.62; Si -0.05 3.71 1.30"}}, "barrier_to_diffusion_eV": {"r²SCAN+rVV10": 0.56, "rev-vdW-DF2": 0.65, "PBE0-D3(BJ)": 0.63, "r²SCAN": 0.59}, "the_step_across_that_top_in_r²SCAN+rVV10": {"gas's_move_Å": 5.3, "film's_largest_move_Å": 0.1, "smallest_ring_found_that_the_gas_passes_through": "Si₉O₉", "larger_ring_found_around_the_gas_at_the_top": "Si₁₀O₁₀", "top_above_the_minima_on_its_two_sides,_at_the_relaxations'_settings_eV": [0.24, 0.45]}}, "cell 2": {"search": "The potential tried 71 windows and relaxed 14 hops among 34 sites, in 15,780 force calls. The path repeats after 11.5 Å. DFT was run at 2 of its 2 tops, and at 1 of rival paths.", "highest_top": {"energy_above_the_free_gas_eV": {"r²SCAN+rVV10": 0.92, "rev-vdW-DF2": 1.01, "PBE0-D3(BJ)": 1.02, "r²SCAN": 1.2}, "r²SCAN+rVV10": {"it_is": "a converged saddle", "zero-point_energy_above_the_free_gas's_eV": 0.06, "gas's_wavenumbers_per_cm": [130, 210, 270, 350, 2150], "gas's_bonds_Å": [1.139], "nearest_contacts_Å": "C···O 2.46, O···O 2.52, C···O 2.61, O···O 2.68, C···O 2.73, C···Si 2.87", "gas's_Bader_charge": -0.04, "from_its_centre_to_the_untouched_film's_nearest_atom_Å": 2.18, "film's_largest_move_Å": "O 0.52", "film's_strain_energy_eV": 0.44, "film's_bonds_changed": "none", "gas's_atoms_from_its_centre_Å": "O 0.49 -0.04 0.00; C -0.65 0.05 -0.01", "film's_atoms_within_4_Å_of_that_centre": "O -0.61 2.31 0.97; O 0.17 0.26 2.65; O 1.10 -0.76 -2.33; O -1.23 -2.49 0.06; O -1.43 -1.13 -2.34; Si -0.75 1.60 2.41; O -0.43 1.36 -2.66; Si -0.25 -0.21 -3.01; Si -0.24 -1.29 2.97; O 0.45 -2.48 2.09; Si -1.57 -2.53 -1.52; O 3.05 -1.40 -0.61; O -1.80 -1.47 2.56; Si 2.37 -1.68 -2.05; O -2.31 1.13 2.53; Si -0.37 -3.44 1.06; Si -0.65 3.78 0.33; O -1.08 3.55 -1.22"}}, "barrier_to_diffusion_eV": {"r²SCAN+rVV10": 1.24, "rev-vdW-DF2": 1.32, "PBE0-D3(BJ)": 1.36, "r²SCAN": 1.31}, "the_step_across_that_top_in_r²SCAN+rVV10": {"gas's_move_Å": 6.9, "film's_largest_move_Å": 0.1, "smallest_ring_found_that_the_gas_passes_through": "Si₇O₇", "top_above_the_minima_on_its_two_sides,_at_the_relaxations'_settings_eV": [1.08, 1.24]}}, "cell 3": {"search": "The potential tried 71 windows and relaxed 27 hops among 35 sites, in 21,654 force calls. The path repeats after 11.6 Å. DFT was run at 1 of its 5 tops, and at 1 of rival paths.", "highest_top": {"energy_above_the_free_gas_eV": {"r²SCAN+rVV10": 0.62, "rev-vdW-DF2": 0.76, "PBE0-D3(BJ)": 0.72, "r²SCAN": 0.9}, "r²SCAN+rVV10": {"it_is": "a converged saddle", "zero-point_energy_above_the_free_gas's_eV": 0.06, "gas's_wavenumbers_per_cm": [180, 210, 250, 340, 2150], "gas's_bonds_Å": [1.139], "nearest_contacts_Å": "C···O 2.49, C···O 2.56, O···O 2.61, O···O 2.69, C···O 2.77, C···O 2.80", "gas's_Bader_charge": -0.04, "from_its_centre_to_the_untouched_film's_nearest_atom_Å": 2.41, "film's_largest_move_Å": "O 0.29", "film's_strain_energy_eV": 0.23, "film's_bonds_changed": "none", "gas's_atoms_from_its_centre_Å": "O -0.22 0.28 0.33; C 0.30 -0.37 -0.44", "film's_atoms_within_4_Å_of_that_centre": "O -0.68 0.85 -2.39; O 2.05 0.70 1.54; O 1.15 -2.12 1.23; O -1.48 -2.21 0.64; O -2.34 1.70 -0.52; Si -2.20 0.74 -1.82; O 2.52 1.23 -1.03; O -2.53 -0.77 -1.43; Si -0.32 -2.56 1.71; Si 3.08 0.51 0.30; O -0.16 3.19 -0.25; Si -2.27 -2.23 -0.76; O 3.27 -1.09 0.12; O -0.65 -1.75 3.07; Si -1.73 3.20 -0.63; Si 2.73 -2.32 1.04; Si 1.99 2.01 2.49; O -1.38 -3.13 -1.78; Si 0.08 1.60 -3.61"}}, "barrier_to_diffusion_eV": {"r²SCAN+rVV10": 0.95, "rev-vdW-DF2": 0.99, "PBE0-D3(BJ)": 1.01, "r²SCAN": 0.97}, "the_step_across_that_top_in_r²SCAN+rVV10": {"gas's_move_Å": 4.1, "film's_largest_move_Å": 0.3, "smallest_ring_found_that_the_gas_passes_through": "Si₇O₇", "larger_ring_found_around_the_gas_at_the_top": "Si₈O₈", "top_above_the_minima_on_its_two_sides,_at_the_relaxations'_settings_eV": [0.38, 0.35]}}, "cell 4": {"search": "The potential tried 71 windows and relaxed 13 hops among 46 sites, in 13,890 force calls. The path repeats after 12.3 Å. DFT was run at 1 of its 5 tops, and at 0 of rival paths.", "highest_top": {"energy_above_the_free_gas_eV": {"r²SCAN+rVV10": 0.41, "rev-vdW-DF2": 0.54, "PBE0-D3(BJ)": 0.47, "r²SCAN": 0.65}, "r²SCAN+rVV10": {"it_is": "a converged saddle", "zero-point_energy_above_the_free_gas's_eV": 0.05, "gas's_wavenumbers_per_cm": [190, 210, 230, 250, 2150], "gas's_bonds_Å": [1.14], "nearest_contacts_Å": "C···O 2.57, O···O 2.72, O···O 2.75, C···O 2.77, O···O 2.78, O···O 3.02", "gas's_Bader_charge": -0.02, "from_its_centre_to_the_untouched_film's_nearest_atom_Å": 2.36, "film's_largest_move_Å": "O 0.17", "film's_strain_energy_eV": 0.13, "film's_bonds_changed": "none", "gas's_atoms_from_its_centre_Å": "O 0.43 -0.22 0.10; C -0.57 0.29 -0.13", "film's_atoms_within_4_Å_of_that_centre": "O 0.55 0.35 -2.44; O -0.35 0.37 2.64; O 0.97 2.27 1.14; O -1.28 -1.84 1.57; O -1.24 -2.27 -0.98; Si 0.61 1.66 2.61; O 2.17 2.03 -1.26; Si -0.71 -1.18 2.92; Si 2.05 0.92 -2.41; Si 2.39 2.28 0.30; O 1.41 -2.81 -1.11; Si -1.86 -2.78 0.42; Si -0.02 -2.85 -1.89; Si -0.20 -0.52 -3.58; O 3.38 1.20 1.06; O 3.13 -0.25 -2.06; O -1.77 -0.32 -3.38; O 0.11 -2.08 -3.30"}}, "barrier_to_diffusion_eV": {"r²SCAN+rVV10": 0.72, "rev-vdW-DF2": 0.8, "PBE0-D3(BJ)": 0.75, "r²SCAN": 0.71}, "the_step_across_that_top_in_r²SCAN+rVV10": {"gas's_move_Å": 6.8, "film's_largest_move_Å": 0.2, "smallest_ring_found_that_the_gas_passes_through": "Si₇O₇", "top_above_the_minima_on_its_two_sides,_at_the_relaxations'_settings_eV": [0.49, 0.71]}}, "cell 5": {"search": "The potential tried 71 windows and relaxed 15 hops among 38 sites, in 15,963 force calls. The path repeats after 11.9 Å. DFT was run at 1 of its 3 tops, and at 1 of rival paths.", "highest_top": {"energy_above_the_free_gas_eV": {"r²SCAN+rVV10": 0.9, "rev-vdW-DF2": 1.01, "PBE0-D3(BJ)": 0.96, "r²SCAN": 1.16}, "r²SCAN+rVV10": {"it_is": "a converged saddle", "zero-point_energy_above_the_free_gas's_eV": 0.05, "gas's_wavenumbers_per_cm": [120, 140, 290, 320, 2150], "gas's_bonds_Å": [1.14], "nearest_contacts_Å": "C···O 2.48, O···O 2.55, C···O 2.58, O···O 2.61, O···Si 2.92, C···O 3.04", "gas's_Bader_charge": -0.02, "from_its_centre_to_the_untouched_film's_nearest_atom_Å": 2.01, "film's_largest_move_Å": "O 0.51", "film's_strain_energy_eV": 0.48, "film's_bonds_changed": "none", "gas's_atoms_from_its_centre_Å": "O 0.30 0.38 -0.05; C -0.40 -0.51 0.07", "film's_atoms_within_4_Å_of_that_centre": "O 0.94 -1.61 -1.70; O -0.24 0.83 2.40; O -2.43 0.82 0.95; O 0.18 0.82 -2.62; Si 1.26 -0.37 -2.71; O 2.14 -0.39 2.26; Si 0.78 -0.18 3.09; Si -1.83 1.11 2.41; O 1.41 -2.89 0.60; Si 1.95 -2.59 -0.89; O 2.71 0.24 -2.24; Si -3.35 1.05 -0.34; O 0.06 -1.60 3.23; O -2.70 2.14 -1.34; O 3.65 0.52 0.36; O -3.67 -0.34 -1.12; Si 3.73 -0.26 -1.08; O 3.37 -1.83 -0.82"}}, "barrier_to_diffusion_eV": {"r²SCAN+rVV10": 1.22, "rev-vdW-DF2": 1.27, "PBE0-D3(BJ)": 1.28, "r²SCAN": 1.24}, "the_step_across_that_top_in_r²SCAN+rVV10": {"gas's_move_Å": 6.1, "film's_largest_move_Å": 0.1, "smallest_ring_found_that_the_gas_passes_through": "Si₈O₈", "top_above_the_minima_on_its_two_sides,_at_the_relaxations'_settings_eV": [1.23, 1.2]}}}, "run_times": ["r²SCAN+rVV10 relaxation and vibrations of the free gas, in VASP (2 atoms): 667 s on 16 vCPUs (AMD EPYC).", "single points in r²SCAN+rVV10, then rev-vdW-DF2, then r²SCAN, then PBE0-D3(BJ), in VASP, 16 runs (2 to 110 atoms): 187 to 1,899 s each on 16 vCPUs (AMD EPYC, Intel Xeon).", "r²SCAN+rVV10 relaxation of the film alone, in VASP, 7 runs (108 atoms): 242 to 429 s each on 16 vCPUs (AMD EPYC, Intel Xeon).", "the search for sites and paths with the learned potential PET-MAD-S 1.6, 5 runs (110 atoms): 2,405 to 6,378 s each on 16 vCPUs (AMD EPYC).", "r²SCAN+rVV10 relaxation of the gas at a site, in VASP, 18 runs (110 atoms): 203 to 809 s each on 16 vCPUs (AMD EPYC, Intel Xeon).", "r²SCAN+rVV10 search for the saddle at a top, in VASP, 11 runs (110 atoms): 387 to 1,344 s each on 16 vCPUs (AMD EPYC, Intel Xeon).", "r²SCAN+rVV10 relaxations from both sides of the highest top, in VASP, 5 runs (110 atoms): 874 to 1,682 s each on 16 vCPUs (AMD EPYC, Intel Xeon).", "single points in r²SCAN+rVV10, in VASP, 10 runs (108 atoms): 191 to 542 s each on 16 vCPUs (AMD EPYC, Intel Xeon).", "r²SCAN+rVV10 vibrations of the gas in the held film, in VASP, 10 runs (110 atoms): 600 to 1,039 s each on 16 vCPUs (AMD EPYC, Intel Xeon)."]}